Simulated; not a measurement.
{"formula": "CsRbGd2O4", "space_group": "P-6m2", "property": "refractive index and optical absorption", "method": {"name": "r²SCAN by independent particles, moved to HSE06's gap, without excitons, local fields, phonons or spin–orbit coupling", "program": "dft", "known_error": "We have no test on magnets, and in our tests on 54 other crystals with direct gaps over 1.2 eV, it missed the refractive index measured below the gap by 3% on average."}, "notes": ["In a magnet one shift for all transitions is crude, and those within an ion's own shell, which colour many such crystals, are missing. r²SCAN misplaces the f levels of Gd, so the transitions from or to them are unreliable.", "The remaining notes are on the crystal's structure and ground state.", "The gap in r²SCAN is typically 20 to 30% too narrow, by our tests.", "r²SCAN can choose the wrong magnetic order, or give one to a crystal that really has none."], "caution": "Some of these results are doubtful; see the notes after them.", "values": {"refractive_index_at_long_wavelengths": 1.91, "electronic_permittivity": 3.64, "refractive_index_at_589_nm": 1.94, "refractive_index_at_589_nm_by_polarisation": {"across c": 1.97, "along c": 1.9}, "birefringence_at_long_wavelengths": 0.062, "birefringence_at_589_nm": 0.066, "abbe_number": 36, "onset_of_direct_absorption_at_1_per_μm_eV": 4.66, "onset_above_band_gap_eV": 0.22, "onset_of_direct_absorption_at_10_per_μm_eV": 5.55, "direct_absorption_at_589_nm_per_μm": 0, "efficiency_of_an_ideal_solar_cell_0.5_μm_thick_by_direct_absorption_percent": 0.0}, "structure": {"cell": {"a": 3.565, "c": 13.366}, "sites": [["Cs", "1a", 0, 0, 0], ["Rb", "1d", "1/3", "2/3", 0.5], ["Gd", "2i", "2/3", "1/3", 0.2569], ["O", "2g", 0, 0, 0.3433], ["O", "2h", "1/3", "2/3", 0.1709]], "relaxed_in": "r²SCAN", "starting_structure": "a calculated one from the Open Quantum Materials Database"}, "ground_state": {"method": "r²SCAN", "program": "dft", "energy_above_hull_meV_per_atom": 1, "magnetic_order": "antiferromagnetic"}, "notes_on_the_results": {"notes": ["Every transition is moved up by 1.03 eV, which makes the least direct gap 4.49 eV, as in HSE06. The band gap in HSE06 is 4.44 eV, and without phonons nothing is absorbed between the two.", "The transition across r²SCAN's least direct gap is weak: its Kane energy 2|p|²/m is 0.32 eV, as a mean over polarisations (0.17 across c and 0.63 along c). That is summed over the 2 transitions within about 0.03 eV of the lowest. The first transition at that point whose mean Kane energy is 1 eV or more lies 1.03 eV higher.", "Some polarisation reaches 1 per μm at 4.53 eV, and at 4.77 eV all of them do, a spread of 0.24 eV. By axis, it is first reached at 4.76 eV across c and 4.53 eV along c.", "Up to 11 eV, the mean ε₂, smoothed by 0.1 eV, has peaks of 3.0 at 6.5 eV, 3.5 at 7.8 eV and 4.1 at 9.8 eV.", "The order of its spins splits polarisations that the given structure makes alike, so the spread of the onsets is unsure, and the birefringence may owe something to that order.", "The onsets share the error of HSE06's gap. In our tests on crystals other than halides to which it gave 4 to 6 eV, HSE06 missed 14 measured band gaps by 0.4 eV on average, nearly always too narrow, and 28 edges of absorption by as much, either way."]}, "run_times": {"this_property": ["HSE06 single point with band energies (16 atoms, 36 k-points, bands at 5 k-points, spin-polarised): 2.7 min on 16 vCPUs (Intel Xeon).", "r²SCAN single point with independent-particle optics (16 atoms, 288 k-points, 185 bands, k·p interpolation between the k-points, spin-polarised): 4.6 min on 16 vCPUs (Intel Xeon).", "r²SCAN single point with independent-particle optics (16 atoms, 288 k-points, 1 k-point for the optics, 77 empty bands, spin-polarised): 2.3 min on 16 vCPUs (Intel Xeon).", "Together these used 2.6 vCPU-hours."]}}